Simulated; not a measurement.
{"formula": "Pu(SeO3)2", "space_group": "P2_1/c", "property": "refractive index and optical absorption", "method": {"name": "r²SCAN by independent particles, moved to HSE06's gap, without excitons, local fields, phonons or spin–orbit coupling", "program": "dft", "known_error": "We have no test on magnets, and in our tests on 54 other crystals with direct gaps over 1.2 eV, it missed the refractive index measured below the gap by 3% on average."}, "notes": ["Spin–orbit coupling, which is left out, splits a partly filled f shell, and may change the gap and this spectrum markedly.", "The onsets share the error of HSE06's gap. We have no test on such magnets, and in our tests on four magnetic dioxides of actinides HSE06 missed the measured gap by 0.3 eV on average.", "Coordinates of k are in the reciprocal axes of the conventional cell.", "The remaining notes are on the crystal's structure and ground state.", "A partly filled 5f shell has several states in r²SCAN, and a calculation can end in one that is up to 0.1 eV per atom above the lowest, with another gap and another ranking of the magnetic orders.", "r²SCAN puts the filled 5f levels of plutonium too high and the empty ones too low, so the real gap may be much wider than r²SCAN's, as it was by 1.5 to 2 eV in our tests of three dioxides.", "r²SCAN can choose the wrong magnetic order, or give one to a crystal that really has none."], "caution": "Some of these results are doubtful; see the notes after them.", "structure": {"cell": {"a": 7.027, "b": 10.755, "c": 8.54, "beta": 125.18}, "sites": [["Pu", "4e", 0.2455, 0.0969, 0.4894], ["Se", "4e", 0.1969, 0.7134, 0.9291], ["Se", "4e", 0.2872, 0.0729, 0.0664], ["O", "4e", 0.0127, 0.5998, 0.9188], ["O", "4e", 0.0506, 0.7441, 0.1982], ["O", "4e", 0.165, 0.0981, 0.1874], ["O", "4e", 0.3783, 0.5994, 0.9432], ["O", "4e", 0.4158, 0.2145, 0.0996], ["O", "4e", 0.4713, 0.0155, 0.7833]], "relaxed_in": "r²SCAN", "starting_structure": "a calculated one from the Materials Project"}, "values": {"refractive_index_at_long_wavelengths": 2.03, "electronic_permittivity": 4.13, "refractive_index_at_589_nm": 2.12, "refractive_index_at_589_nm_by_polarisation": {"nearly perpendicular to the ab plane": 2.05, "at 3° from a": 2.15, "along b": 2.15}, "birefringence_at_long_wavelengths": 0.086, "birefringence_at_589_nm": 0.101, "abbe_number": 12, "onset_of_direct_absorption_at_1_per_μm_eV": 2.79, "onset_above_band_gap_eV": 0.07, "onset_of_direct_absorption_at_10_per_μm_eV": 3.69, "direct_absorption_at_589_nm_per_μm": 0, "efficiency_of_an_ideal_solar_cell_0.5_μm_thick_by_direct_absorption_percent": 6.9}, "ground_state": {"method": "r²SCAN", "program": "dft", "energy_above_hull_meV_per_atom": 0, "magnetic_order": "ferromagnetic"}, "notes_on_the_results": {"notes": ["Every transition is moved up by 1.41 eV, which makes the least direct gap 2.79 eV, as in HSE06. The band gap in HSE06 is 2.72 eV, and without phonons nothing is absorbed between the two.", "The transition across r²SCAN's least direct gap, at a point near k = (0.2, 0, −0.27), is forbidden or nearly so: its Kane energy 2|p|²/m is under 0.01 eV. No transition at that point up to 3.0 eV higher has a mean Kane energy of 1 eV.", "Some polarisation reaches 1 per μm at 2.79 eV, and at 2.88 eV all of them do, a spread of 0.09 eV. The first polarisation lies along a and the last perpendicular to the ab plane, 90° apart.", "Up to 10 eV, the mean ε₂, smoothed by 0.1 eV, has a peak of 4.5 at 7.9 eV.", "Sunlight (AM1.5G) offers 3.8 mA/cm² above the band gap of 2.72 eV, of which a film 500 nm thick on a mirror, with no reflection at its front, absorbs 3.1 by direct transitions. With only the radiative loss of a perfect absorber with that gap, a film's efficiency would be 6.9%. That is as uncertain as the absorption near the edge.", "The shift exceeds the gap that it corrects, so the strength of the absorption near the edge is uncertain. Where that absorption is strong, the index is uncertain too, even at long wavelengths. In a magnet one shift for all transitions is crude, and those within an ion's own shell, which colour many such crystals, are missing. Local fields, which are strong in a molecule or a molecular ion, would lower the index most along its bonds, and can halve the birefringence. With Pu, spin–orbit coupling could lower the edge by anything from almost nothing to about 1.2 eV, and no value from this spectrum is corrected for that. If p, d or f levels of Pu form a band edge, spin–orbit coupling mixes them, which can brighten a weak or forbidden transition, though not one that parity forbids, and can shrink the spread between polarisations. r²SCAN misplaces the f levels of Pu, so the transitions from or to them are unreliable.", "The remaining notes are on the crystal's structure and ground state.", "The ground state's moments on plutonium are the spins alone, without the orbital moments that spin–orbit coupling brings. The real moments on plutonium, and their order, may be quite different, or they may vanish."]}, "run_times": {"this_property": ["HSE06 single point with band energies, 2 runs (36 atoms, 12 k-points, bands at 8 k-points, spin-polarised): 16 to 29 min each on 16 vCPUs (AMD EPYC).", "PBEsol+U single point, 2 runs (36 atoms, 6 k-points, spin-polarised): 32 to 99 s each on 4 vCPUs (AMD EPYC).", "PBEsol+U search for the lowest filling of the orbitals (36 atoms, 6 k-points, spin-polarised, light settings): 4.3 min on 4 vCPUs (AMD EPYC).", "r²SCAN single point with independent-particle optics, 2 runs (36 atoms, 80 k-points, spin-polarised): 4.5 min (1 k-point for the optics, 95 empty bands) and 17 min (159 empty bands, k·p interpolation between the k-points) on 16 vCPUs (AMD EPYC).", "Together these used 18 vCPU-hours."]}}